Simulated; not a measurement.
{"formula": "SrCu(OH)4·H2O", "space_group": "P2/c", "property": "magnetic ground state among collinear orders", "method": {"name": "r²SCAN+U (U = 3 eV on Cu)", "program": "dft", "known_error": "It can choose the wrong order, or give one to a crystal that really has none, and on three antiferromagnets of divalent Cu in our tests, r²SCAN with a U made the strongest coupling 1.3 to 1.9 times the measured one. Its competing phases and elements may have used one too. Put on one zero, their energies agreed within 0.13 meV per atom in nine of ten, but about one magnetic run in fifty ended in another state."}, "notes": ["The moments are spins alone, and a site's is that within a sphere whose radius is about 0.4 of its atom's shortest bond.", "A label such as O2 counts that element's sites, in the structure's order.", "In our tests on ten oxides and oxychlorides of divalent Cu, the gap in r²SCAN with a U missed measured ones by 0.4 eV on average, and was from 1.0 too narrow to 0.4 too wide."], "caution": "Some of these results are doubtful; see the notes after them.", "values": {"magnetic_order": "ferromagnetic", "kind_of_order_is_decided_in_this_method": false, "net_moment_μB_per_formula_unit": 1.0, "magnetisation_T": 0.093, "site_moments_μB": {"Cu": 0.69, "O2": 0.03, "O3": 0.03}, "list_of_orders": [{"order": "spins opposed in all of the Cu–Cu pairs at 3.95 Å, all at 5.37 Å and none at 6.23 Å", "energy_meV_per_magnetic_atom": -0.7}, {"order": "spins opposed in all of the Cu–Cu pairs at 3.95 Å, all at 5.37 Å and all at 6.23 Å", "energy_meV_per_magnetic_atom": -0.7}, {"order": "spins opposed in half of the Cu–Cu pairs at 3.95 Å, all at 5.37 Å and none at 6.23 Å", "energy_meV_per_magnetic_atom": -0.6}, {"order": "spins opposed in half of the Cu–Cu pairs at 3.95 Å, all at 5.37 Å and all at 6.23 Å", "energy_meV_per_magnetic_atom": -0.6}, {"order": "parallel spins", "energy_meV_per_magnetic_atom": 0}]}, "structure": {"cell": {"a": 5.371, "b": 6.23, "c": 7.908, "beta": 108.05}, "sites": [["Sr", "2e", 0, 0.4512, 0.25], ["Cu", "2a", 0, 0, 0], ["O", "2f", 0.5, 0.6156, 0.25], ["O", "4g", 0.1538, 0.2793, 0.0029], ["O", "4g", 0.2822, 0.1535, 0.4438], ["H", "4g", 0.3416, 0.2679, 0.0311], ["H", "4g", 0.3715, 0.0475, 0.3953], ["H", "4g", 0.433, 0.29, 0.6457]], "relaxed_in": "r²SCAN+U (U = 3 eV on Cu)", "starting_structure": "a calculated one from the Materials Project"}, "ground_state": {"method": "r²SCAN+U", "program": "dft", "energy_above_hull_meV_per_atom": 7}, "notes_on_the_results": {"notes": ["By their coarse meshes of k-points, the list's energies can be several meV off.", "The lowest orders that were compared lie within 1 meV per magnetic atom of each other, so in this method the crystal would order only below about 10 K, if at all, unless other pairs of spins couple more strongly.", "The magnetic order is undecided, since the lowest states are too close to rank with confidence. One of them has opposed spins and no net moment, and the values are for another.", "No state is clearly lower than this one, of those found from 13 collinear starts. The list's distances and energies, per Cu, are from rougher runs with fewer k-points, on the structure relaxed from parallel spins. With the full k-points, and relaxed only where that promised a gain, the best other state lies 0.7 meV per Cu lower. That is so slight that parallel spins are shown by convention. The gap depends on the order: in r²SCAN+U and on the same k-points, another state, with opposed spins and no net moment, has a gap that is 0.13 eV wider. In the rougher runs, an opposed order at −0.7 meV per Cu has a gap in r²SCAN+U that is 0.19 eV wider than parallel spins'. The list leaves out further states, from −0.5 up.", "The electrons with a U may settle in several states, and this is the lowest that a search found in this cell."]}}